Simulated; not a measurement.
{"formula": "Pb5Cu2(CO3)(SO4)3(OH)6", "space_group": "Pmn2_1", "property": "magnetic ordering temperature, exchange couplings and magnons", "method": {"name": "r²SCAN+U+rVV10 (U = 3 eV on Cu) fit to collinear orders' energies, with a classical Monte Carlo", "program": "The DFT code and UppASD 6.0.2", "known_error": "Our tests had too few crystals with such spins to give its error."}, "notes": ["These values belong to the calculated collinear order, which may well not be the real one, and another order would have others.", "The couplings are from the energies of collinear orders, with the relaxed crystal held. 11 runs were made, in cells of up to 152 atoms. The k-meshes have 6 to 12 points.", "Without a U, this fit gave KCuF₃ five times its measured temperature, so with spins on Cu its temperatures may be far too high.", "The model leaves out anisotropy, which can hold a collinear order against a small gain.", "The Curie–Weiss temperature is much rougher than an ordering temperature, and can have the wrong sign where couplings compete.", "A coupling's neighbours are the number of such pairs that an atom of its first site has, on average.", "With the same couplings, quantum spins S would have mean-field and Curie–Weiss temperatures (S + 1)/S times as large as these classical ones.", "With a U the couplings and magnons may still be too strong. Classical spins order too low, which can hide that in the temperature.", "The values leave out spin–orbit coupling.", "The remaining notes are on the crystal's structure and ground state.", "In our tests on ten oxides and oxychlorides of divalent Cu, the gap in r²SCAN with a U missed measured ones by 0.4 eV on average, and was from 1.0 too narrow to 0.4 too wide.", "r²SCAN+U+rVV10 can choose the wrong magnetic order, or give one to a crystal that really has none.", "Where Cu is beyond divalent, the gap and the moments can be false: r²SCAN with a U gave both to LaCuO₃, whose films are paramagnetic metals (Wang et al., arXiv:2504.07369, 2025)."], "caution": "Some of these results are doubtful; see the notes after them.", "structure": {"cell": {"a": 20.011, "b": 7.049, "c": 6.536}, "sites": [["Pb", "2a", 0, 0.0963, 0], ["Pb", "4b", 0.0991, 0.4133, 0.4648], ["Pb", "4b", 0.1628, 0.891, 0.4275], ["Cu", "4b", 0.2491, 0.4897, 0.2015], ["H", "4b", 0.1324, 0.6301, 0.1182], ["H", "4b", 0.1371, 0.6683, 0.7849], ["H", "4b", 0.251, 0.2426, 0.4665], ["C", "2a", 0, 0.845, 0.4196], ["S", "2a", 0, 0.5706, 0.9653], ["S", "4b", 0.1629, 0.1244, 0.9544], ["O", "2a", 0, 0.0177, 0.3557], ["O", "2a", 0, 0.4426, 0.1499], ["O", "2a", 0, 0.4424, 0.7842], ["O", "4b", 0.0551, 0.757, 0.4535], ["O", "4b", 0.0599, 0.6939, 0.9667], ["O", "4b", 0.1156, 0.1825, 0.1201], ["O", "4b", 0.1241, 0.1043, 0.763], ["O", "4b", 0.1607, 0.6038, 0.2365], ["O", "4b", 0.1637, 0.6328, 0.6662], ["O", "4b", 0.1942, 0.9431, 1.0142], ["O", "4b", 0.2158, 0.2699, 0.9318], ["O", "4b", 0.2258, 0.3604, 0.4574]], "relaxed_in": "r²SCAN+U+rVV10 (U = 3 eV on Cu)", "starting_structure": "a measured one from the Crystallography Open Database"}, "values": {"neel_temperature_K": null, "mean_field_temperature_K": null, "curie_weiss_temperature_K": -9.2, "model_keeps_the_order": false, "magnon_bandwidth_meV": null, "mean_spins_with_what_they_induce_μB": {"Cu": 1.0}, "chief_couplings": [{"pair": "Cu–Cu", "distance_Å": 3.27, "neighbours": 2, "spins": "opposed", "J_meV": -1.18}, {"pair": "Cu–Cu", "distance_Å": 6.54, "neighbours": 2, "spins": "parallel", "J_meV": 0.03}, {"pair": "Cu–Cu", "distance_Å": 7.05, "neighbours": 2, "spins": "parallel", "J_meV": -0.02}, {"pair": "Cu–Cu", "distance_Å": 9.97, "neighbours": 1, "spins": "opposed", "J_meV": -0.02}]}, "ground_state": {"method": "r²SCAN+U+rVV10", "program": "dft", "energy_above_hull_meV_per_atom": 0, "magnetic_order": "antiferromagnetic"}, "notes_on_the_results": {"notes": ["They are fitted to E = −Σ J e·e over pairs of unit vectors, so a positive J favours parallel spins. There are 4 couplings, out to 10.0 Å, which take in those of longer bonds. The fit misses the energies by 0.00 meV per spin, where those energies span 2.4 meV per spin.", "All of one atom's couplings add up to: Cu +2.39 meV. In such a sum each counts as positive where it favours this order. In the model, parallel spins lie 2.4 meV per spin above this order, with the structure held.", "Cooled in UppASD, the model ends in another collinear order, 0.04 meV per spin below this order. That gain is 3.5% of the cooled state's energy. In that state the Cu–Cu pairs at 7.05 Å that are parallel in this order have a mean cosine of −1.00.", "In a classical Monte Carlo (UppASD) the cooled state orders at 2.1 K, against 9.6 K in mean field. Since that state isn't the collinear order that was calculated, neither of its temperatures is given as a value. In one direction its order has next to no stiffness, since its layers or chains are hardly coupled or since couplings cancel, and a lone layer or chain of such spins never quite orders. So the Monte Carlo's figure is only an estimate: the temperature at which the order spreads across the finite sample that was simulated, or across one of its layers. Whether and where the real crystal orders would depend on its anisotropy and on quantum fluctuations, which are left out.", "The remaining notes are on the crystal's structure and ground state.", "In rougher runs, whose k-points may differ, another magnetic order lies only 1.0 meV per Cu above the one that is given, and has a gap in r²SCAN+U+rVV10 that is about 0.3 eV narrower."]}, "run_times": {"this_property": ["r²SCAN+U+rVV10 single point, 11 runs (spin-polarised): from 22 s (76 atoms, 12 k-points) to 3.1 min (152 atoms, 8 k-points) on 16 vCPUs, summing to 15 min.", "UppASD, classical Heisenberg Monte Carlo temperature scan with the model's ground state (4 spins and 14 couplings per cell, supercells of some thousands of spins): 49 s on 16 vCPUs (AMD EPYC).", "Together these used 4.3 vCPU-hours."]}}